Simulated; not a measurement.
{"formula": "HfZrO4", "space_group": "Cmmm", "property": "a dopant's or impurity's charge states, levels and formation energy", "of": {"defect": "interstitial Au"}, "series": ["Guests between the atoms in HfZrO4 (Cmmm)", "Au between the atoms in different crystals"], "results": {"r²SCAN": {"method": {"name": "r²SCAN supercell at one k-point, searched from several starting structures in PBEsol, corrected for its size, and set against HSE06's band edges, with the energies of the states that are stable or nearly so from a larger supercell of 144 atoms", "program": "VASP 6.6.1 for the supercells and the alignment of the band edges, and our DFT code for the host's permittivities, gap in HSE06 and competing phases, with our own scripts for the search, the relaxations and the size correction", "known_error": "As it's run here, against 10 measured levels of interstitials (all in Si or Ge), this method was 0.08 eV off on average, or 7% of the gap (18% at worst), where guessing mid-gap is 27% off. Any that it didn't find in the gap (2) count as at its edge. That passed our mark. As it's run here, against 33 measured levels of 4d and 5d metals on a site (21 in Si or Ge), this method was 0.18 eV off on average, or 14% of the gap (35% at worst), and mostly too high, where guessing mid-gap is 26% off. Any that it didn't find in the gap (5) count as at its edge. That passed our mark. The tests of the method as it's run here weren't blind: the calculation, and our rules for which values count, were refined after results on those cases had been seen, though nothing was fitted to them. Formation energies were checked only for 8 interstitial 3d metals in Si, and were 0.43 eV (16%) from measured ones on average, and mostly too low.", "formation_energies": "They are VASP's, all lowered by 0.04 eV, which is our DFT code's difference from it on single points at a charge of +1, each with its own elements. That is because VASP's PAW files here are lighter. At a charge of +5 the shifted energy still lies about 0.28 eV above our DFT code's."}, "values": {"host_band_gap_in_HSE06_eV": 5.3, "stable_charges": [5, 4, 3, 1, -1], "further_charges_may_be_stable": true, "transition_levels": [{"charges": "+5/+4", "above_valence_band_eV": 0.79, "below_conduction_band_eV": 4.51}, {"charges": "+4/+3", "above_valence_band_eV": 0.81, "below_conduction_band_eV": 4.49}, {"charges": "+3/+1", "above_valence_band_eV": 1.77, "below_conduction_band_eV": 3.53}, {"charges": "+1/-1", "above_valence_band_eV": 3.61, "below_conduction_band_eV": 1.69}], "formation_energy_with_fermi_level_at_valence_band_top_eV": {"+5": -3.09, "+4": -2.3, "+3": -1.49, "+2": 0.33, "+1": 2.06, "0": 6.09, "-1": 9.28}, "formation_energy_with_fermi_level_in_mid_gap_eV": 4.71, "growth_for_these_energies": {"favours_the_defect": "most", "chemical_potentials_from_elements_at_0_K_eV": {"Au": 0.0}, "in_equilibrium_with": ["elemental Au"]}, "unpaired_electrons": {"+5": 0, "+4": 1, "+3": 0, "+1": 0, "-1": 0}, "capture_of_a_carrier": {"charge_before": -1, "captures": "hole", "zero_phonon_line_eV": 3.19, "relaxation_energy_eV": 1.18, "mean_phonon_energy_meV": 49, "huang_rhys_factor": null, "classical_barrier_to_nonradiative_capture_eV": 0.86, "emission_peak_if_radiative_eV": 2.01, "emission_width_at_300_K_eV": 0.66}}, "bader_charges": {"method": "Bader's partition of r²SCAN's density in our DFT code, on VASP's structures and spins, in units of e. They are usually much smaller than formal charges.", "by_the_cell's_charge": {"+5": {"guest": 1.59, "nearest_neighbours": [{"element": "O", "count": 6, "mean_charge": -1.12, "in_the_perfect_crystal": -1.36}]}, "+4": {"guest": 1.28, "nearest_neighbours": [{"element": "O", "count": 6, "mean_charge": -1.17, "in_the_perfect_crystal": -1.36}]}, "+3": {"guest": 1.04, "nearest_neighbours": [{"element": "O", "count": 4, "mean_charge": -1.18, "in_the_perfect_crystal": -1.37}]}, "+1": {"guest": 0.29, "nearest_neighbours": [{"element": "O", "count": 2, "mean_charge": -1.23, "in_the_perfect_crystal": -1.37}]}, "−1": {"guest": -0.51, "nearest_neighbours": [{"element": "Hf", "count": 2, "mean_charge": 2.64, "in_the_perfect_crystal": 2.75}, {"element": "Zr", "count": 1, "mean_charge": 2.57, "in_the_perfect_crystal": 2.72}, {"element": "O", "count": 5, "mean_charge": -1.33, "in_the_perfect_crystal": -1.37}]}, "−3": {"guest": -0.98, "nearest_neighbours": [{"element": "Hf", "count": 2, "mean_charge": 2.57, "in_the_perfect_crystal": 2.75}, {"element": "Zr", "count": 3, "mean_charge": 2.49, "in_the_perfect_crystal": 2.71}, {"element": "O", "count": 6, "mean_charge": -1.34, "in_the_perfect_crystal": -1.37}]}, "−5": {"guest": -1.59, "nearest_neighbours": [{"element": "Hf", "count": 2, "mean_charge": 2.49, "in_the_perfect_crystal": 2.75}, {"element": "Zr", "count": 2, "mean_charge": 2.35, "in_the_perfect_crystal": 2.71}, {"element": "O", "count": 4, "mean_charge": -1.35, "in_the_perfect_crystal": -1.37}]}}}, "second_code": {"method": "Our DFT code repeated the stable states in r²SCAN as single points on VASP's structures and spins, with its own PAW files and its own energies of the elements. It then searched each for a lower electronic state, with the spin free and the atoms held. The structures, the band edges, any change in a larger supercell and any hydrogen-like estimate are taken from the first calculation, so those aren't checked.", "levels_above_valence_band": {"(+5/+4)": {"VASP_eV": 0.79, "dft_eV": 0.89, "difference_as_percent_of_the_gap": 1.9}, "(+4/+3)": {"VASP_eV": 0.81, "dft_eV": 0.86, "difference_as_percent_of_the_gap": 0.9}, "(+3/+1)": {"VASP_eV": 1.77, "dft_eV": 1.84, "difference_as_percent_of_the_gap": 1.2}, "(+1/−1)": {"VASP_eV": 3.61, "dft_eV": 3.65, "difference_as_percent_of_the_gap": 0.7}}, "formation_energy_from_the_elements_in_mid_gap": {"VASP_eV": 4.75, "dft_eV": 4.71, "difference_as_percent": -0.9}, "search_by_charge": {"+5": "It found no state more than 0.05 eV lower.", "+4": "It found no state more than 0.05 eV lower.", "+3": "It found no state more than 0.05 eV lower.", "+1": "It found no state more than 0.05 eV lower.", "−1": "It found no state more than 0.05 eV lower.", "−3": "It found no state more than 0.05 eV lower.", "−5": "It found no state more than 0.05 eV lower."}}, "g0w0": {"method": "Our DFT code ran G₀W₀ from r²SCAN, without spin–orbit coupling, on the host's own cell, with a k-mesh of 5×3×3, and on the defect's closed shells, with the supercell's 72 sites and one k-point. A closed shell's quasiparticle gives the level with the atoms held, and our own code corrects that for the cell's size, taking its charge as a point. VASP's energy of the relaxation that follows is added where an electron leaves, and subtracted where one arrives. A level that takes several electrons at once is the mean of its steps. These levels weren't converged in the cell's size or checked against measurements, and a d or f level can depend strongly on the functional from which G₀W₀ starts.", "host's_gap_eV": 5.73, "levels": {"(+5/+4)": {"r²SCAN's_level_as_percent_of_HSE06's_gap": 15, "G₀W₀'s_level_above_its_valence_band_eV": 0.74, "as_percent_of_its_gap": 13, "steps": [{"from_charge": 5, "to_charge": 4, "G₀W₀'s_level_with_the_atoms_held_eV": 2.0, "r²SCAN's_relaxation_energy_eV": 1.25, "change_in_a_larger_supercell_eV": -0.01}]}, "(+4/+3)": {"r²SCAN's_level_as_percent_of_HSE06's_gap": 15, "G₀W₀'s_level_above_its_valence_band_eV": 0.48, "as_percent_of_its_gap": 8, "steps": [{"from_charge": 3, "to_charge": 4, "G₀W₀'s_level_with_the_atoms_held_eV": -0.3, "r²SCAN's_relaxation_energy_eV": 0.71, "change_in_a_larger_supercell_eV": 0.07}]}, "(+3/+1)": {"r²SCAN's_level_as_percent_of_HSE06's_gap": 33, "G₀W₀'s_level_above_its_valence_band_eV": 1.71, "as_percent_of_its_gap": 30, "steps": [{"from_charge": 3, "to_charge": 2, "G₀W₀'s_level_with_the_atoms_held_eV": 3.23, "r²SCAN's_relaxation_energy_eV": 1.47, "change_in_a_larger_supercell_eV": -0.02}, {"from_charge": 1, "to_charge": 2, "G₀W₀'s_level_with_the_atoms_held_eV": 0.78, "r²SCAN's_relaxation_energy_eV": 0.91, "change_in_a_larger_supercell_eV": -0.02}]}, "(+1/−1)": {"r²SCAN's_level_as_percent_of_HSE06's_gap": 68, "G₀W₀'s_level_above_its_valence_band_eV": 3.87, "as_percent_of_its_gap": 67, "steps": [{"from_charge": 1, "to_charge": 0, "G₀W₀'s_level_with_the_atoms_held_eV": 5.5, "r²SCAN's_relaxation_energy_eV": 1.05, "change_in_a_larger_supercell_eV": -0.01}, {"from_charge": -1, "to_charge": 0, "G₀W₀'s_level_with_the_atoms_held_eV": 2.08, "r²SCAN's_relaxation_energy_eV": 1.18, "change_in_a_larger_supercell_eV": 0.03}]}}}}, "HSE06": {"method": {"name": "HSE06 supercell at one k-point, with the atoms relaxed from where r²SCAN left them after a search in PBEsol, and corrected for its size, with r²SCAN's changes of energy in a larger supercell of 144 atoms", "program": "Our DFT code, after the semilocal runs in VASP 6.6.1, with our own scripts for the search, the relaxations and the size correction", "known_error": "As it's run here, against 9 measured levels of interstitials (all in Si or Ge), this method was 0.13 eV off on average, or 12% of the gap (28% at worst), where guessing mid-gap is 26% off. Any that it didn't find in the gap (2) count as at its edge. That missed our pass mark, since it lacked over a fifth of the levels. It gave no value for 1 more. As it's run here, against 33 measured levels of 4d and 5d metals on a site (21 in Si or Ge), this method was 0.12 eV off on average, or 10% of the gap (32% at worst), and mostly too high, where guessing mid-gap is 26% off. Any that it didn't find in the gap (6) count as at its edge. That passed our mark. The tests of the method as it's run here weren't blind: the calculation, and our rules for which values count, were refined after results on those cases had been seen, though nothing was fitted to them."}, "values": {"host_band_gap_eV": 5.36, "stable_charges": [5, 3, 1, -1], "further_charges_may_be_stable": true, "transition_levels": [{"charges": "+5/+3", "above_valence_band_eV": 0.7, "below_conduction_band_eV": 4.65}, {"charges": "+3/+1", "above_valence_band_eV": 1.84, "below_conduction_band_eV": 3.52}, {"charges": "+1/-1", "above_valence_band_eV": 3.84, "below_conduction_band_eV": 1.52}]}}, "DD-RSH-CAM": {"method": {"name": "DD-RSH-CAM supercell at one k-point, with the atoms relaxed from where r²SCAN left them after a search in PBEsol, and corrected for its size, with r²SCAN's changes of energy in a larger supercell of 144 atoms", "program": "Our DFT code, after the semilocal runs in VASP 6.6.1, with our own scripts for the search, the relaxations and the size correction", "known_error": "As it's run here, against 9 measured levels of interstitials (all in Si or Ge), this method was 0.23 eV off on average, or 20% of the gap (54% at worst), and mostly too high, where guessing mid-gap is 26% off. Any that it didn't find in the gap (2) count as at its edge. That missed our pass mark, since it lacked over a fifth of the levels. It gave no value for 1 more. As it's run here, against 31 measured levels of 4d and 5d metals on a site (21 in Si or Ge), this method was 0.17 eV off on average, or 13% of the gap (32% at worst), and mostly too high, where guessing mid-gap is 25% off. Any that it didn't find in the gap (6) count as at its edge. That passed our mark. It gave no value for 2 more. The tests of the method as it's run here weren't blind: the calculation, and our rules for which values count, were refined after results on those cases had been seen, though nothing was fitted to them."}, "values": {"host_band_gap_eV": 6.52, "stable_charges": [5, 4, 3, 1, -1], "further_charges_may_be_stable": true, "transition_levels": [{"charges": "+5/+4", "above_valence_band_eV": 1.23, "below_conduction_band_eV": 5.29}, {"charges": "+4/+3", "above_valence_band_eV": 1.32, "below_conduction_band_eV": 5.2}, {"charges": "+3/+1", "above_valence_band_eV": 2.52, "below_conduction_band_eV": 4.0}, {"charges": "+1/-1", "above_valence_band_eV": 4.69, "below_conduction_band_eV": 1.84}]}}}, "formation_energy_from_the_elements_in_mid_gap": {"about": "The guest comes from its element at 0 K, and any atom that it replaces returns to its own, so no compound limits their chemical potentials. The Fermi level is in the middle of HSE06's gap, and each method has its own lowest charge there. The elements have r²SCAN's structures and magnetic orders in each method, but for weak moments and moves worth under 0.05 eV, and any change that r²SCAN found in a larger supercell is added in each. Unless it's noted otherwise, the r²SCAN and rev-vdW-DF2 values are VASP's, shifted by our DFT code's difference from it on single points in r²SCAN. The HSE06 value comes from the same code and supercells as its levels, with no dispersion forces. The rev-vdW-DF2 value comes from single points in VASP on r²SCAN's structures and spins, at each charge within 0.5 eV of the lowest in r²SCAN. HSE06's and rev-vdW-DF2's formation energies haven't been checked against measurements.", "r²SCAN": {"program": "VASP, shifted towards our DFT code", "charge": 1, "energy_eV": 4.71}, "HSE06": {"program": "our DFT code", "charge": 1, "energy_eV": 4.86, "by_charge_with_fermi_level_at_valence_band_top_eV": {"+5": -2.9, "+3": -1.49, "+1": 2.18, "−1": 9.86}}, "rev-vdW-DF2": {"program": "VASP, shifted towards our DFT code", "charge": 1, "energy_eV": 4.57}, "agreement": {"on_the_sign": "they agree", "spread_eV": 0.29, "spread_as_percent_of_the_mean_size": 6}}, "explaining_quantities": {"about": "These are for the first supercell, and the charges that came out stable, except those whose energy is only an estimate. Each functional relaxes from the last one's structure, and stops once it's predicted to gain under 8 meV more (16 in r²SCAN, after its first step), so distances may be a few hundredths of an Å off its own minimum, or still the last one's. One k-point can split bonds that should be equal, by as much as 6% for a soft centre in a narrow gap, and so a splitting of that size doesn't show a real distortion. A guest's move off its site may be false too. Orbitals are Kohn–Sham ones at the supercell's one k-point, which misses the band edges, and count from that functional's own valence-band top with no correction for the cell's charge, so they aren't transition levels. The nearest atoms needn't all be bonded.", "host_band_edges_on_r²SCAN's_structure_with_the_mean_potentials_aligned": {"r²SCAN": {"valence_band_top_eV": 0.0, "conduction_band_bottom_eV": 4.17}, "HSE06": {"valence_band_top_eV": -0.7, "conduction_band_bottom_eV": 4.59}}, "host_static_permittivity_in_r²SCAN_principal_values": [27.3, 30.3, 32.2], "r²SCAN": {"moments_and_shares": "within VASP's atomic spheres", "by_charge": {"+5": {"nearest_atoms_Å": {"O": [1.98, 1.98, 2.04, 2.04, 2.04, 2.04]}, "largest_move_of_a_host_atom_Å": 0.54, "the_cell's_moment_μB": 0, "highest_filled_orbital": {"eV": -0.29, "percent_on_the_guest": 0}, "lowest_empty_orbital": {"eV": 1.07, "percent_on_the_guest": 42}}, "+4": {"no_atom_moved_in_this_functional": true, "nearest_atoms_Å": {"O": [1.98, 1.98, 2.07, 2.07, 2.29, 2.29]}, "largest_move_of_a_host_atom_Å": 0.48, "the_cell's_moment_μB": 1, "moment_on_the_guest_μB": 0.33, "highest_filled_orbital": {"eV": -0.1, "percent_on_the_guest": 33}, "lowest_empty_orbital": {"eV": 0.9, "percent_on_the_guest": 40}}, "+3": {"no_atom_moved_in_this_functional": true, "nearest_atoms_Å": {"O": [1.98, 1.98, 2.07, 2.07]}, "largest_move_of_a_host_atom_Å": 0.44, "the_cell's_moment_μB": 0, "highest_filled_orbital": {"eV": 0.05, "percent_on_the_guest": 30}, "lowest_empty_orbital": {"eV": 2.06, "percent_on_the_guest": 47}}, "+1": {"no_atom_moved_in_this_functional": true, "nearest_atoms_Å": {"O": [2.01, 2.02, 2.52, 2.56]}, "largest_move_of_a_host_atom_Å": 0.3, "the_cell's_moment_μB": 0, "highest_filled_orbital": {"eV": 0.89, "percent_on_the_guest": 42}, "lowest_empty_orbital": {"eV": 4.13, "percent_on_the_guest": 5}}, "-1": {"nearest_atoms_Å": {"O": [2.37, 2.42, 2.42, 2.72, 2.88, 2.91], "Hf": [2.58, 2.77], "Zr": [2.6, 2.91]}, "largest_move_of_a_host_atom_Å": 1.25, "the_cell's_moment_μB": 0, "highest_filled_orbital": {"eV": 1.72, "percent_on_the_guest": 29}, "lowest_empty_orbital": {"eV": 4.23, "percent_on_the_guest": 5}}, "-3": {"is_settled": false, "nearest_atoms_Å": {"O": [2.35, 2.74, 2.74, 2.76, 2.78, 2.81], "Hf": [2.54, 2.71], "Zr": [2.78, 2.82, 2.85, 2.88]}, "largest_move_of_a_host_atom_Å": 1.11, "the_cell's_moment_μB": 0, "highest_filled_orbital": {"eV": 3.31, "percent_on_the_guest": 11}, "lowest_empty_orbital": {"eV": 4.07, "percent_on_the_guest": 11}}, "-5": {"is_settled": false, "nearest_atoms_Å": {"O": [2.44, 2.82, 2.85, 2.97, 3.04], "Zr": [2.5, 2.65], "Hf": [2.65, 2.77]}, "largest_move_of_a_host_atom_Å": 1.07, "the_cell's_moment_μB": 0, "highest_filled_orbital": {"eV": 3.28, "percent_on_the_guest": 14}, "lowest_empty_orbital": {"eV": 4.15, "percent_on_the_guest": 10}}}}, "HSE06": {"moments_and_shares": "Hirshfeld's and Voronoi's, in our DFT code", "by_charge": {"+5": {"nearest_atoms_Å": {"O": [1.96, 1.96, 2.01, 2.01, 2.01, 2.01]}, "largest_move_of_a_host_atom_Å": 0.51, "the_cell's_moment_μB": 0, "highest_filled_orbital": {"eV": -0.29, "percent_on_the_guest": 0}, "lowest_empty_orbital": {"eV": 2.44, "percent_on_the_guest": 36}}, "+3": {"nearest_atoms_Å": {"O": [1.96, 1.96, 2.04, 2.04]}, "largest_move_of_a_host_atom_Å": 0.42, "the_cell's_moment_μB": 0, "highest_filled_orbital": {"eV": 0.1, "percent_on_the_guest": 23}, "lowest_empty_orbital": {"eV": 3.62, "percent_on_the_guest": 41}}, "+1": {"nearest_atoms_Å": {"O": [2.0, 2.01, 2.54, 2.55]}, "largest_move_of_a_host_atom_Å": 0.31, "the_cell's_moment_μB": 0, "highest_filled_orbital": {"eV": 1.2, "percent_on_the_guest": 37}, "lowest_empty_orbital": {"eV": 5.3, "percent_on_the_guest": 5}}, "-1": {"nearest_atoms_Å": {"O": [2.34, 2.4, 2.41, 2.74, 2.88, 2.9], "Hf": [2.6, 2.77], "Zr": [2.6, 2.92]}, "the_cell's_moment_μB": 0, "highest_filled_orbital": {"eV": 2.27, "percent_on_the_guest": 30}, "lowest_empty_orbital": {"eV": 5.38, "percent_on_the_guest": 5}}, "-2": {"is_settled": false, "nearest_atoms_Å": {"O": [2.35, 2.63, 2.64, 2.68, 2.7, 2.73], "Zr": [2.61, 2.69], "Hf": [2.71, 2.74]}, "largest_move_of_a_host_atom_Å": 1.22, "the_cell's_moment_μB": 1, "moment_on_the_guest_μB": 0.11, "highest_filled_orbital": {"eV": 4.18, "percent_on_the_guest": 12}, "lowest_empty_orbital": {"eV": 5.29, "percent_on_the_guest": 9}}, "-3": {"is_settled": false, "nearest_atoms_Å": {"O": [2.32, 2.74, 2.75, 2.77, 2.78, 2.81], "Hf": [2.55, 2.7], "Zr": [2.79, 2.83, 2.84, 2.87]}, "largest_move_of_a_host_atom_Å": 1.11, "the_cell's_moment_μB": 0, "highest_filled_orbital": {"eV": 3.96, "percent_on_the_guest": 14}, "lowest_empty_orbital": {"eV": 5.13, "percent_on_the_guest": 15}}, "-5": {"is_settled": false, "nearest_atoms_Å": {"O": [2.43, 2.85, 2.87, 2.96, 3.03], "Zr": [2.5, 2.65], "Hf": [2.66, 2.78]}, "largest_move_of_a_host_atom_Å": 1.1, "the_cell's_moment_μB": 0, "highest_filled_orbital": {"eV": 3.84, "percent_on_the_guest": 18}, "lowest_empty_orbital": {"eV": 5.25, "percent_on_the_guest": 12}}}}, "DD-RSH-CAM": {"moments_and_shares": "Hirshfeld's and Voronoi's, in our DFT code", "by_charge": {"+5": {"nearest_atoms_Å": {"O": [1.95, 1.95, 2.0, 2.0, 2.0, 2.0]}, "largest_move_of_a_host_atom_Å": 0.49, "the_cell's_moment_μB": 0, "highest_filled_orbital": {"eV": -0.3, "percent_on_the_guest": 0}, "lowest_empty_orbital": {"eV": 3.7, "percent_on_the_guest": 36}}, "+4": {"nearest_atoms_Å": {"O": [1.96, 1.96, 2.03, 2.03, 2.29, 2.29]}, "largest_move_of_a_host_atom_Å": 0.45, "the_cell's_moment_μB": 1, "moment_on_the_guest_μB": 0.32, "highest_filled_orbital": {"eV": -0.22, "percent_on_the_guest": 16}, "lowest_empty_orbital": {"eV": 3.31, "percent_on_the_guest": 33}}, "+3": {"nearest_atoms_Å": {"O": [1.96, 1.96, 2.03, 2.03]}, "largest_move_of_a_host_atom_Å": 0.41, "the_cell's_moment_μB": 0, "highest_filled_orbital": {"eV": 0.09, "percent_on_the_guest": 22}, "lowest_empty_orbital": {"eV": 4.86, "percent_on_the_guest": 41}}, "+1": {"nearest_atoms_Å": {"O": [2.0, 2.01, 2.54, 2.55]}, "largest_move_of_a_host_atom_Å": 0.3, "the_cell's_moment_μB": 0, "highest_filled_orbital": {"eV": 1.32, "percent_on_the_guest": 37}, "lowest_empty_orbital": {"eV": 6.44, "percent_on_the_guest": 5}}, "-1": {"nearest_atoms_Å": {"O": [2.35, 2.4, 2.42, 2.72, 2.88, 2.88], "Hf": [2.59, 2.79], "Zr": [2.61, 2.91]}, "largest_move_of_a_host_atom_Å": 1.29, "the_cell's_moment_μB": 0, "highest_filled_orbital": {"eV": 2.71, "percent_on_the_guest": 32}, "lowest_empty_orbital": {"eV": 6.54, "percent_on_the_guest": 5}}, "-2": {"is_settled": false, "nearest_atoms_Å": {"O": [2.34, 2.65, 2.66, 2.68, 2.7, 2.71], "Zr": [2.62, 2.68], "Hf": [2.71, 2.72]}, "largest_move_of_a_host_atom_Å": 1.24, "the_cell's_moment_μB": 1, "moment_on_the_guest_μB": 0.11, "highest_filled_orbital": {"eV": 4.56, "percent_on_the_guest": 12}, "lowest_empty_orbital": {"eV": 6.44, "percent_on_the_guest": 9}}, "-5": {"is_settled": false, "nearest_atoms_Å": {"O": [2.43, 2.86, 2.87, 2.98, 3.02], "Zr": [2.51, 2.66], "Hf": [2.67, 2.79]}, "largest_move_of_a_host_atom_Å": 1.11, "the_cell's_moment_μB": 0, "highest_filled_orbital": {"eV": 4.36, "percent_on_the_guest": 18}, "lowest_empty_orbital": {"eV": 6.39, "percent_on_the_guest": 12}}}}}, "structure": {"host": {"relaxed_in": "r²SCAN", "relaxed_by": "our DFT code", "cell": {"a": 6.855, "b": 6.871, "c": 3.238}, "sites": [["Hf", "2a", 0, 0, 0], ["Zr", "2c", 0.5, 0, 0.5], ["O", "4g", 0.3043, 0, 0], ["O", "4j", 0, 0.1935, 0.5]], "starting_structure": "a calculated one from the Materials Project"}, "defect_in_r²SCAN": {"supercell_vectors_Å": [[6.855, -6.871, 0.0], [-6.855, -6.871, 0.0], [0.0, 0.0, -9.715]], "the_16_nearest_atoms_from_the_guest_by_charge_Å": {"+5": [["O", 1.94, -0.39, 0.0], ["O", -1.94, 0.39, 0.0], ["O", 0.37, 1.49, -1.34], ["O", 0.38, 1.49, 1.34], ["O", -0.38, -1.49, 1.34], ["O", -0.38, -1.49, -1.34], ["Zr", 2.2, 1.93, 0.0], ["Zr", -2.2, -1.93, 0.0], ["Hf", -1.84, 1.89, 1.68], ["Hf", 1.84, -1.9, 1.68], ["Hf", -1.84, 1.89, -1.69], ["Hf", 1.84, -1.9, -1.69], ["O", -1.69, 3.06, 0.0], ["O", 1.69, -3.07, 0.0], ["O", 1.68, -0.46, 3.18], ["O", -1.69, 0.45, 3.18]], "+4": [["O", 1.94, -0.39, 0.0], ["O", -1.94, 0.39, 0.0], ["O", 0.37, 1.53, 1.35], ["O", -0.37, -1.53, -1.35], ["O", -0.41, -1.7, 1.47], ["O", 0.41, 1.7, -1.47], ["Zr", 2.14, 1.93, -0.03], ["Zr", -2.14, -1.93, 0.03], ["Hf", 1.79, -1.88, 1.68], ["Hf", -1.79, 1.88, -1.68], ["Hf", -1.82, 1.86, 1.67], ["Hf", 1.82, -1.86, -1.68], ["O", -1.71, 3.06, 0.0], ["O", 1.71, -3.06, -0.01], ["O", -1.68, 0.43, 3.18], ["O", 1.68, -0.43, -3.18]], "+3": [["O", 1.94, -0.38, 0.01], ["O", -1.94, 0.39, -0.01], ["O", -0.35, -1.54, -1.34], ["O", 0.35, 1.54, 1.34], ["O", -0.43, -1.92, 1.6], ["O", 0.44, 1.93, -1.59], ["Zr", -2.08, -1.94, 0.08], ["Zr", 2.07, 1.95, -0.08], ["Hf", 1.72, -1.88, 1.68], ["Hf", -1.72, 1.88, -1.68], ["Hf", 1.83, -1.83, -1.67], ["Hf", -1.82, 1.84, 1.67], ["O", 1.72, -3.05, -0.01], ["O", -1.72, 3.05, 0.01], ["O", -1.64, 0.43, -3.18], ["O", 1.65, -0.42, 3.18]], "+1": [["O", -1.98, 0.38, 0.08], ["O", 1.98, -0.4, 0.07], ["O", 0.45, 1.95, -1.53], ["O", -0.36, -2.02, -1.54], ["O", 0.45, 1.94, 1.73], ["O", -0.37, -1.98, 1.73], ["Zr", -1.89, -1.95, 0.11], ["Zr", 1.98, 1.9, 0.1], ["Hf", -1.68, 1.81, -1.58], ["Hf", -1.66, 1.78, 1.75], ["Hf", 1.75, -1.85, -1.58], ["Hf", 1.74, -1.82, 1.75], ["O", -1.68, 3.02, 0.1], ["O", -1.62, 0.37, -3.09], ["O", 1.77, -3.06, 0.1], ["O", 1.69, -0.41, -3.09]], "-1": [["O", -0.51, -2.27, -0.49], ["O", 1.95, -0.79, 1.2], ["O", -2.1, 0.06, 1.21], ["Hf", -1.95, 1.61, -0.53], ["Zr", 1.73, 1.54, 1.17], ["O", 0.68, 2.59, -0.47], ["Hf", 1.69, -2.14, -0.51], ["O", -1.96, 0.1, -2.11], ["Zr", 1.57, 1.42, -2.0], ["O", 1.82, -0.76, -2.15], ["Zr", -1.99, -2.08, 1.16], ["O", 0.29, 1.43, 2.75], ["O", 3.03, 1.34, -0.48], ["O", -0.44, -2.01, 2.65], ["Zr", -1.87, -2.03, -2.11], ["O", -1.81, 2.74, 1.16]], "-3, not settled": [["O", -0.22, -2.34, 0.05], ["Hf", -1.83, 1.77, 0.02], ["Hf", 1.88, -1.95, 0.04], ["O", 2.08, -0.59, -1.67], ["O", -2.03, 0.36, 1.81], ["O", -2.09, 0.37, -1.76], ["Zr", 1.72, 1.58, -1.5], ["O", 2.09, -0.59, 1.74], ["O", 0.74, 2.71, 0.04], ["Zr", 1.73, 1.58, 1.57], ["Zr", -1.68, -1.72, -1.53], ["Zr", -1.67, -1.72, 1.58], ["O", 0.38, 1.55, -3.16], ["O", -0.26, -1.74, -3.13], ["O", 3.2, 1.64, 0.03], ["O", 0.38, 1.55, 3.22]], "-5, not settled": [["O", 0.5, -2.05, -1.21], ["Zr", -1.72, 1.72, 0.59], ["Zr", 1.95, -1.69, 0.61], ["Hf", -1.65, -1.78, -1.07], ["Hf", 1.72, 1.89, -1.08], ["O", -2.68, -0.69, 0.55], ["O", 2.75, 0.54, 0.53], ["O", -0.42, 2.71, -1.13], ["O", -0.34, 1.92, 2.33], ["Hf", 1.69, 1.6, 2.05], ["Hf", -1.58, -1.74, 2.03], ["O", 0.5, -2.06, 2.29], ["O", 1.78, 0.39, -2.65], ["O", -1.77, -0.49, -2.77], ["Zr", -1.56, 1.59, -2.51], ["O", -1.72, -3.18, 0.54]]}}}, "notes": {"on all the methods": ["Charges from +5 to −5 were calculated, in a supercell of 72 atoms whose images lie 9.7 Å apart. There, at one mean-value k-point, away from Γ, VASP relaxed 353 defect structures with PBEsol, and then, with r²SCAN, the best at each charge that the defect held. A relaxation stops, often at its first step in the second functional, once it is predicted to gain under 4 meV more in the first or 8 meV in the second (16 after its first step), and that gain is counted. One that runs out of steps may have up to 50 meV left. The size correction (after Kumagai and Oba) uses a static permittivity of 27 to 32 by axis. Of the structures in PBEsol, 256 began from random places, at charges of +5, +4, +3, +2, +1, 0, −1, −2, −3, −4 and −5. An earlier best structure at each such charge was also relaxed further in PBEsol, towards a tolerance of 0.2 meV. Where PBEsol left other forms near the best there, the lowest few were relaxed in r²SCAN too. Last, 18 in PBEsol began from the best structure of a nearby charge. That stage, with its finds carried to nearby charges, lowered the first supercell's own state by 0.10 eV at −2 and 0.06 eV at −5. Since the first supercell's size can decide between close structures, eleven more of them, at charges of +1, −2, −3, −4 and −5, were relaxed in r²SCAN in a larger one too. No clearly lower state came of that.", "No charge more positive than +5 was calculated, though it may reach one, so a level may be missing, and the formation energy too high.", "Only its likeliest places and some random ones were calculated, so a lower one may have been missed.", "A guest that takes a host atom's site, and leaves that atom between the others, can count as this defect too, but the search often misses such forms. The values aren't compared with those of the two as separate defects, which may cost less.", "Only the nearest neighbours are listed, so longer bonds may be left out.", "Every value leaves out spin–orbit coupling, which in r²SCAN hardly changes the host's gap. It is strong in the 5d shell of Au, so any level or spin that involves that shell is less sure.", "The host was relaxed with its symmetry kept. On a coarser k-mesh that both codes took, VASP's gap with the supercell's PAW files differs from our DFT code's in HSE06 by −0.014 eV (−0.3%), and in DD-RSH-CAM by −0.007 eV (−0.1%).", "DD-RSH-CAM's share of exact exchange comes from the electronic permittivity in r²SCAN, and wasn't made self-consistent. Fitted to the screening in the random-phase approximation on r²SCAN's bands, its inverse range is 1.44 Å⁻¹.", "The search can still miss a lower structure. In 91 settled defects of a random sample, twelve further random starting structures at each charge that they held lowered the least energy at some Fermi level by over 0.1 eV in 11, in r²SCAN's first supercell. The median of those falls was 0.4 eV (17% of the gap), and the largest 1.9 eV. Counting unstable charges too, 27 of 424 states fell by over 0.1 eV. This record's search had one more round than was tested there, and how often that still misses a structure wasn't measured.", "At a charge of −2 and −5, the search's last stage replaced its earlier state, for a gain of under 0.5 eV. That earlier state could still be the lower in a larger supercell or a hybrid.", "To scale any error here, 0.1 eV is 1.9% of this crystal's gap in HSE06. The tests and other runs of ours that the methods' notes cite mostly used earlier builds of the programs."], "on r²SCAN": ["Aligned by the mean electrostatic potential, HSE06's valence-band top lies 0.70 eV below r²SCAN's, and its conduction-band bottom 0.42 eV above r²SCAN's, whose gap is 4.17 eV with the supercell's settings. Unless it is said below, a deep level stays put while those edges move, so its depth changes by that edge's shift.", "With r²SCAN, VASP also relaxed the states that are stable or nearly so in a larger supercell, of 144 atoms whose images lie 13.7 Å apart, and corrected them likewise. That changed their energies by −0.01 eV at +5, −0.02 eV at +4, +0.06 eV at +3, +0.04 eV at +2, +0.02 eV at +1, +0.01 eV at 0, +0.04 eV at −1, +0.10 eV at −2, +0.08 eV at −3, +0.12 eV at −4 and +0.42 eV at −5. The results include those changes, while the structures and the relaxation that follows a capture are the first cell's. Any other charge takes the change of the nearest one that was repeated. Counting from the valence-band top, the first cell alone gave (+5/+3) at 0.77 eV; (+3/+1) at 1.79 eV; (+1/−1) at 3.60 eV; (−1/−3) at 4.71 eV; (−3/−5) at 4.80 eV. Not all of that is settled. A still larger cell might move (−3/−5) by up to as much again, either way.", "The level (+3/+1) takes more than one electron at once, but there the charge +2 lies 0.04 eV higher, so near that a negative U isn't shown. The level (+1/−1) takes more than one electron at once (negative U), and there the charge 0 lies 0.42 eV higher.", "At a charge of +3, it has 4 O at 1.98 to 2.07 Å. At a charge of +4, with one unpaired electron and 82% of the atoms' spin on one Au and two O, it has 6 O at 1.98 to 2.29 Å. At a charge of +1, it has 2 O at 2.02 Å. At a charge of +5, it has 6 O at 1.98 to 2.04 Å. At a charge of −1, it has 5 O at 2.37 to 2.88 Å, 2 Hf at 2.58 to 2.77 Å and 1 Zr at 2.60 Å, and one O atom has moved 1.3 Å away from it.", "At a charge of −1 the defect can capture a hole from the valence-band top, which frees 3.19 eV. The atoms then move, by 9.2 amu^½ Å in mass-weighted distance, and give 1.18 eV to phonons, so the emission peaks at 2.01 eV. Of that relaxation, 0.34 eV is the correction for the cell's size, mostly for the ions' polarisation beyond it. The motion and its forces are only those within the cell. By the forces that set off that motion, the phonons' mean energy is 49 meV. That makes the band 0.57 eV wide at half its height in the cold, and 0.66 eV at 300 K. The two states' parabolas cross 0.86 eV up, which is the classical barrier to capture without light. Any error in HSE06's gap passes into these energies. This capture is at the level (0/−1), 3.19 eV above the valence-band top and 2.11 eV below the conduction-band bottom. That isn't among the levels above, since the state at a charge of 0 misses being stable by 0.42 eV where it comes nearest. In that state, with one unpaired electron and 70% of the atoms' spin on one Au and four O, it has 4 O at 2.32 Å, 2 Hf at 2.69 Å and 2 Zr at 2.70 Å. Stiff modes rule the phonons' mean energy, and far softer ones the atoms' motion, so that Huang–Rhys factor can't be trusted. This isn't the light of a transition within Au's own d or f shells, which wasn't calculated. The hole is taken from its band's edge, though by this method it first traps itself in this crystal, by 0.34 eV, which would lower the zero-phonon line by as much. In our tests of an earlier version of this method in GaN, emission peaks were 0.15 to 0.9 eV too low, or 4 to 26% of its gap.", "Where Au has a partly filled d or f shell, its levels are less sure, since r²SCAN misplaces such a shell. The spin isn't settled, since in the first supercell, with two unpaired electrons the charge of −5 lies only about 0.14 eV higher than with none. At a charge of +5 the correction for the cell's size is 2.9 eV. It takes the charge as a point, and hasn't been tested here at so high a charge, so what rests on that state is less sure than usual. The search stops at a charge of −5, though the defect may have room for more electrons. So a level may be missing, and the formation energy too high where the Fermi level is high.", "A charge more negative than −1 would be unusual for this defect, and isn't counted. Its last electrons may be trapped on the host's atoms beside it. Whether a charge more negative than −1 is stable isn't known, since that turns on an energy that this method can't give.", "These numbers aren't settled, and are only for information. With the Fermi level at the valence-band top, the formation energy came out at 14.07 eV at a charge of −2, 18.75 eV at −3, 23.74 eV at −4 and 28.70 eV at −5. Counted from the valence-band top, the runs put the level (−1/−3) at 4.74 eV and the level (−3/−5) at 4.97 eV.", "With the Fermi level less than 0.62 eV above the valence-band top its energy is below zero, so it would form until it had pushed the Fermi level back.", "The size correction reaches 2.9 eV in the first supercell, so the energy at a charge of +5 and +4 is less sure. The charge +4 is stable by only 0.01 eV, which is within this method's error, so it may not be stable at all. HSE06 often makes so wide a gap too narrow, by a few tenths of an eV or, in the widest, by over 2 eV, so levels may lie further from one edge or both than is given, and one just inside the true gap may be missed. The edges' error also passes into the formation energies of charged states, and of those with a shallow or localised carrier.", "The chemical potentials rest on energies at 0 K in r²SCAN, by our DFT code, of the elements, the host and any competing phases, each relaxed within its symmetry and searched for lower magnetic states in small cells. Those phases were picked from lists of known and predicted crystals by earlier calculations and learned potentials' estimates, so one may have been missed. Unmeasured cells that seem to be only the host with a little of the guest weren't counted."], "on HSE06": ["Our DFT code then relaxed the perfect cell and 14 of the defect's structures in HSE06, on the same lattice. The perfect cell's atoms moved by up to 0.01 Å, which gained 0.09 eV, and the defect's structures were given the same moves beforehand. The valence-band top and the gap of 5.36 eV are HSE06's by our DFT code for the crystal's own cell, whose atoms were relaxed likewise, but on a k-mesh and with its symmetry kept. That widened the gap by 0.06 eV.", "The study in r²SCAN has these doubts. A charge more negative than −1 would be unusual for this defect, and isn't counted. Its last electrons may be trapped on the host's atoms beside it. Whether a charge more negative than −1 is stable isn't known, since that turns on an energy that this method can't give. The hybrid started only from its structures, so a level beside a charge of −3 isn't settled here either.", "At each structure's end our DFT code searched for a lower electronic state, with the net spin free. The atoms were held in that search, so it can miss a state that is lower only once they have moved. For the states that count it found none more than 0.03 eV lower.", "With r²SCAN, VASP also relaxed the states that are stable or nearly so in a larger supercell, of 144 atoms whose images lie 13.7 Å apart, and corrected them likewise. That changed their energies by −0.01 eV at +5, −0.02 eV at +4, +0.06 eV at +3, +0.04 eV at +2, +0.02 eV at +1, +0.01 eV at 0, +0.04 eV at −1, +0.10 eV at −2, +0.08 eV at −3, +0.12 eV at −4 and +0.42 eV at −5. HSE06 wasn't run in that cell, and its energies at those charges are given the same changes. A still larger cell might move a level by up to as much again, either way. Any other charge takes the change of the nearest one that was repeated.", "As the Fermi level rises through the gap, the defect's charge seems to go from +5 to +3, then +1, then −1, then −2, then −3, then −5. (+5/+3) lies 0.70 eV above the valence-band top and 4.65 eV below the conduction-band bottom. It takes more than one electron at once, but there the charge +4 lies 0.02 eV higher, so near that a negative U isn't shown. (+3/+1) lies 1.84 eV above the valence-band top and 3.52 eV below the conduction-band bottom. It takes more than one electron at once, but there the charge +2 lies 0.09 eV higher, so near that a negative U isn't shown. (+1/−1) lies 3.84 eV above the valence-band top and 1.52 eV below the conduction-band bottom. It takes more than one electron at once (negative U), and there the charge 0 lies 0.46 eV higher. (−1/−2) isn't settled, and came out 4.90 eV above the valence-band top and 0.45 eV below the conduction-band bottom. (−2/−3) isn't settled, and came out 4.97 eV above the valence-band top and 0.38 eV below the conduction-band bottom. (−3/−5) isn't settled, and came out 5.01 eV above the valence-band top and 0.35 eV below the conduction-band bottom. It takes more than one electron at once, but there the charge −4 lies 0.07 eV higher, so near that a negative U isn't shown.", "Counting from the valence-band top, the study from r²SCAN's energies, in HSE06's gap of 5.30 eV on r²SCAN's structure, has (+5/+4) at 0.78 eV; (+4/+3) at 0.81 eV; (+3/+1) at 1.77 eV; (+1/−1) at 3.61 eV; (−1/−3) at 4.74 eV; (−3/−5) at 4.97 eV. Not all of that study's levels are settled.", "At a charge of +3, it has 4 O at 1.96 to 2.04 Å. At a charge of +5, it has 6 O at 1.96 to 2.01 Å. At a charge of +1, it has 2 O at 2.00 Å. At a charge of −1, it has 4 O at 2.34 to 2.74 Å, 2 Hf at 2.60 to 2.77 Å and 1 Zr at 2.60 Å, and one O atom has moved 1.3 Å away from it. At a charge of −2, with one unpaired electron and 58% of the atoms' spin on two Zr, it has 6 O at 2.35 to 2.73 Å, 2 Zr at 2.61 to 2.69 Å and 2 Hf at 2.71 to 2.74 Å, and one O atom has moved 1.2 Å away from it.", "The defect's own relaxation in HSE06 gained 0.06 eV at +5, 0.05 eV at +4, 0.04 eV at +3, 0.02 eV at +2, 0.01 eV at +1, 0.01 eV at 0, 0.02 eV at −1, 0.01 eV at −2, 0.02 eV at −3, 0.02 eV at −4 and 0.03 eV at −5.", "The following capture's numbers are only for information, and aren't settled, since one of its two states isn't counted as stable. At a charge of −1 the defect can capture a hole from the valence-band top, which frees 3.38 eV. Of that relaxation, 0.35 eV is the correction for the cell's size, mostly for the ions' polarisation beyond it. The motion and its forces are only those within the cell. By the forces that set off that motion, the phonons' mean energy is 51 meV, and so the Huang–Rhys factor is 24. That makes the band 0.60 eV wide at half its height in the cold, and 0.69 eV at 300 K. The two states' parabolas cross 0.89 eV up, which is the classical barrier to capture without light. Any error in HSE06's gap passes into these energies. This capture is at the level (0/−1), 3.38 eV above the valence-band top and 1.98 eV below the conduction-band bottom. That isn't among the levels above, since the state at a charge of 0 misses being stable by 0.46 eV where it comes nearest. In that state, with one unpaired electron and 66% of the atoms' spin on one Au and four O, it has 4 O at 2.31 Å, 2 Zr at 2.71 Å and 2 Hf at 2.71 Å.", "Where Au has a partly filled d or f shell, its levels are less sure, since its starting structures and spins come from semilocal functionals, and a hybrid too can misplace such a shell. At a charge of +5 the correction for the cell's size is 1.4 eV. It takes the charge as a point, and hasn't been tested here at so high a charge, so what rests on that state is less sure than usual. The search stops at a charge of −5, though the defect may have room for more electrons. So a level may be missing where the Fermi level is high.", "HSE06 often makes so wide a gap too narrow, by a few tenths of an eV or, in the widest, by over 2 eV, so levels may lie further from one edge or both than is given, and one just inside the true gap may be missed."], "on DD-RSH-CAM": ["Our DFT code then relaxed the perfect cell and 14 of the defect's structures in DD-RSH-CAM, on the same lattice. The perfect cell's atoms moved by up to 0.02 Å, which gained 0.13 eV, and the defect's structures were given the same moves beforehand. The valence-band top and the gap of 6.52 eV are DD-RSH-CAM's by our DFT code for the crystal's own cell, whose atoms were relaxed likewise, but on a k-mesh and with its symmetry kept. That widened the gap by 0.09 eV. DD-RSH-CAM's share of exact exchange falls from 100% at short range to 22% at long range, which is the inverse of the crystal's electronic permittivity, and is half way between at 0.3 Å. Where a band edge is made of d levels whose shell isn't full, DD-RSH-CAM's gap can be far too wide: by 1 to 3 eV in the monoxides from MnO to NiO (Liu et al., 2020, J. Phys.: Condens. Matter 32, 015502). In our tests it is 0.7 eV too wide in TiO₂, whose shell is empty, and in LiCoO₂, whose cobalt has no moment, it is 6.5 eV where HSE06 gives 4.2.", "The study in r²SCAN has these doubts. A charge more negative than −1 would be unusual for this defect, and isn't counted. Its last electrons may be trapped on the host's atoms beside it. Whether a charge more negative than −1 is stable isn't known, since that turns on an energy that this method can't give. The hybrid started only from its structures, so a level beside a charge of −3 isn't settled here either.", "At each structure's end our DFT code searched for a lower electronic state, with the net spin free. The atoms were held in that search, so it can miss a state that is lower only once they have moved. For the states that count it found none more than 0.03 eV lower.", "With r²SCAN, VASP also relaxed the states that are stable or nearly so in a larger supercell, of 144 atoms whose images lie 13.7 Å apart, and corrected them likewise. That changed their energies by −0.01 eV at +5, −0.02 eV at +4, +0.06 eV at +3, +0.04 eV at +2, +0.02 eV at +1, +0.01 eV at 0, +0.04 eV at −1, +0.10 eV at −2, +0.08 eV at −3, +0.12 eV at −4 and +0.42 eV at −5. DD-RSH-CAM wasn't run in that cell, and its energies at those charges are given the same changes. A still larger cell might move a level by up to as much again, either way. Any other charge takes the change of the nearest one that was repeated.", "As the Fermi level rises through the gap, the defect's charge seems to go from +5 to +4, then +3, then +1, then −1, then −2, then −5. (+5/+4) lies 1.23 eV above the valence-band top and 5.29 eV below the conduction-band bottom. (+4/+3) lies 1.32 eV above the valence-band top and 5.20 eV below the conduction-band bottom. (+3/+1) lies 2.52 eV above the valence-band top and 4.00 eV below the conduction-band bottom. It takes more than one electron at once, but there the charge +2 lies 0.04 eV higher, so near that a negative U isn't shown. (+1/−1) lies 4.69 eV above the valence-band top and 1.84 eV below the conduction-band bottom. It takes more than one electron at once (negative U), and there the charge 0 lies 0.47 eV higher. (−1/−2) isn't settled, and came out 5.67 eV above the valence-band top and 0.85 eV below the conduction-band bottom. (−2/−5) isn't settled, and came out 5.92 eV above the valence-band top and 0.60 eV below the conduction-band bottom. It takes more than one electron at once, but there the charge −3 lies 0.06 eV higher and −4 lies 0.10 eV higher, so near that a negative U isn't shown.", "Counting from the valence-band top, the study from r²SCAN's energies, in HSE06's gap of 5.3 eV, has (+5/+4) at 0.78 eV; (+4/+3) at 0.81 eV; (+3/+1) at 1.77 eV; (+1/−1) at 3.61 eV; (−1/−3) at 4.74 eV; (−3/−5) at 4.97 eV. That puts (+5/+4) 4.51 eV, (+4/+3) 4.48 eV, (+3/+1) 3.52 eV, (+1/−1) 1.69 eV, (−1/−3) 0.56 eV and (−3/−5) 0.33 eV below HSE06's conduction-band bottom. Not all of that study's levels are settled.", "At a charge of +3, it has 4 O at 1.96 to 2.03 Å. At a charge of +4, with one unpaired electron and 85% of the atoms' spin on one Au and two O, it has 6 O at 1.96 to 2.29 Å. At a charge of +5, it has 6 O at 1.95 to 2.00 Å. At a charge of +1, it has 2 O at 2.00 Å. At a charge of −1, it has 4 O at 2.35 to 2.72 Å, 2 Hf at 2.59 to 2.79 Å and 1 Zr at 2.61 Å, and one O atom has moved 1.3 Å away from it.", "At a charge of −3 it can rearrange, but the best such structure that was found misses being stable by 0.06 eV where it comes nearest: it has 6 O at 2.32 to 2.80 Å, 2 Hf at 2.55 to 2.71 Å and 1 Zr at 2.80 Å, and one O atom has moved 1.1 Å away from it.", "The defect's own relaxation in DD-RSH-CAM gained 0.17 eV at +5, 0.12 eV at +4, 0.11 eV at +3, 0.07 eV at +2, 0.04 eV at +1, 0.02 eV at 0, 0.07 eV at −1, 0.06 eV at −2, 0.05 eV at −3, 0.05 eV at −4 and 0.10 eV at −5.", "The following capture's numbers are only for information, and aren't settled, since one of its two states isn't counted as stable. At a charge of +3 the defect can capture an electron from the conduction-band bottom, which frees 3.96 eV. The atoms then move, by 2.7 amu^½ Å in mass-weighted distance, and give 1.68 eV to phonons, so the emission peaks at 2.28 eV. Of that relaxation, 0.38 eV is the correction for the cell's size, mostly for the ions' polarisation beyond it. The motion and its forces are only those within the cell. By the forces that set off that motion, the phonons' mean energy is 70 meV, and so the Huang–Rhys factor is 24. That makes the band 0.81 eV wide at half its height in the cold, and 0.86 eV at 300 K. The two states' parabolas cross 0.77 eV up, which is the classical barrier to capture without light. Any error in DD-RSH-CAM's gap passes into these energies. This capture is at the level (+3/+2), 2.56 eV above the valence-band top and 3.96 eV below the conduction-band bottom. That isn't among the levels above, since the state at a charge of +2 misses being stable by 0.04 eV where it comes nearest. In that state, with one unpaired electron and 76% of the atoms' spin on one Au and two O, it has 4 O at 2.01 to 2.32 Å.", "Where Au has a partly filled d or f shell, its levels are less sure, since its starting structures and spins come from semilocal functionals, and a hybrid too can misplace such a shell. At a charge of +5 the correction for the cell's size is 1.5 eV. It takes the charge as a point, and hasn't been tested here at so high a charge, so what rests on that state is less sure than usual. The search stops at a charge of −5, though the defect may have room for more electrons. So a level may be missing where the Fermi level is high.", "The charge +4 is stable by only 0.05 eV, which is within this method's error, so it may not be stable at all."]}, "run_times": ["HSE06 single point, with a search for lower states, in our DFT code, 2 runs (72 to 73 atoms): 493 to 539 s each on 8 vCPUs (AMD EPYC).", "HSE06 relaxation, with a search for lower states, in our DFT code, 15 runs (72 to 73 atoms): 308 to 3,065 s each on 8 vCPUs (AMD EPYC, Intel Xeon).", "HSE06 band edges of the host in our DFT code (6 atoms): 9 s on 16 vCPUs (AMD EPYC).", "HSE06 relaxation of the host's own cell in our DFT code (6 atoms): 38 s on 8 vCPUs (Intel Xeon).", "HSE06 band edges of the host in our DFT code (6 atoms): 15 s on 8 vCPUs (AMD EPYC).", "DD-RSH-CAM single point, with a search for lower states, in our DFT code, 2 runs (72 to 73 atoms): 762 to 882 s each on 8 vCPUs (AMD EPYC).", "DD-RSH-CAM relaxation, with a search for lower states, in our DFT code, 15 runs (72 to 73 atoms): 475 to 7,991 s each on 8 vCPUs (AMD EPYC, Intel Xeon).", "DD-RSH-CAM band edges of the host in our DFT code (6 atoms): 15 s on 16 vCPUs (AMD EPYC).", "DD-RSH-CAM relaxation of the host's own cell in our DFT code (6 atoms): 37 s on 8 vCPUs (AMD EPYC).", "DD-RSH-CAM band edges of the host in our DFT code (6 atoms): 45 s on 8 vCPUs (Intel Xeon).", "HSE06 single point of a reference in our DFT code (1 atoms): 15 s on 8 vCPUs (AMD EPYC).", "r²SCAN single point, with a search for lower states, in our DFT code, 8 runs (72 to 73 atoms): 51 to 198 s each on 8 vCPUs (AMD EPYC, Intel Xeon).", "r²SCAN single point of a reference in our DFT code (1 atoms): 7 s on 8 vCPUs (Intel Xeon).", "G₀W₀ of the host in our DFT code (6 atoms): 7 s on 16 vCPUs (AMD EPYC).", "G₀W₀ of a doped supercell in our DFT code, 6 runs (73 atoms): 76 to 202 s each on 16 vCPUs (Intel Xeon)."]}